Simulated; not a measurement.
{"formula": "TiO2", "space_group": "I4_1/amd", "property": "lattice thermal conductivity", "of": {"temperature_K": 300}, "method": {"name": "the phonons' Boltzmann equation with three-phonon, four-phonon and isotope scattering, and wave-like tunnelling between branches, on forces from r²SCAN", "program": "The DFT code, phono3py 4.13 and FourPhonon 1.3, with our own scripts for the force constants", "known_error": "In our test of r²SCAN near 300 K on 44 crystals that are bonded in three dimensions, it lay typically 13% above single crystals' measured values and 50% above polycrystals', and one in ten was off by a factor of 2."}, "notes": ["The conductivity is a mean over directions, for the perfect lattice as it is at 0 K, whether or not that survives to this temperature.", "The force constants were fitted to the forces in 108 randomly displaced supercells, with Born charges found by perturbation theory with r²SCAN.", "The strongest bonds set the cubic forces' share, which says little of a loosely held atom.", "The carriers' medians are weighted by the heat that each mode carries, and that of the free path needn't be the product of the other two. These medians follow whichever modes still carry the heat, so more scattering can raise them.", "The carriers' speed along a direction is only its part that way, and the figures that name no direction are of the mean.", "Branches are counted from the lowest at each wavevector.", "The phonons' mesh has 2,250 wavevectors, and a listed mode's share of the heat is that of all its equivalent wavevectors together. The modes nearest Γ also stand for the longer waves that the mesh misses, so their shares, and those of the lowest frequencies, depend on the mesh.", "Tunnelling between branches is in the conductivity, and is left out of the shares of the heat and of the medians. Tunnelling isn't calculated again for any figure in grains, with one isotope or without four-phonon scattering.", "The grains' walls are taken to scatter every phonon.", "Wavevectors q are in the reciprocal axes of the conventional cell.", "The remaining notes are on the crystal's structure and ground state.", "The gap in r²SCAN is typically 20 to 30% too narrow, by our tests."], "structure": {"origin_choice": 2, "cell": {"a": 3.778, "c": 9.584}, "sites": [["Ti", "4a", 0, 0.75, 0.125], ["O", "8e", 0, 0.25, 0.0823]], "relaxed_in": "r²SCAN", "starting_structure": "a measured one from the Crystallography Open Database"}, "values": {"conductivity_W_per_m_K": 9.9, "conductivity_by_axis_W_per_m_K": {"a": 12, "b": 12, "c": 5.8}, "isotopically_pure_conductivity_W_per_m_K": 9.9, "conductivity_in_100_nm_grains_W_per_m_K": 7.2, "lattice_thermal_diffusivity_mm2_per_s": 3.7, "isochoric_heat_capacity_MJ_per_m3_K": 2.69, "heat_carriers": {"median_free_path_nm": 22, "median_speed_km_per_s": 4.0, "median_lifetime_ps": 4.5, "percent_of_heat_capacity_that_carries_half_the_heat": 1.5}, "heat_carriers_along_the_best_direction": {"median_speed_km_per_s": 3.3, "median_lifetime_ps": 3.7, "percent_of_heat_capacity_that_carries_half_the_heat": 1.2}, "heat_carriers_along_the_worst_direction": {"median_speed_km_per_s": 2.8, "median_lifetime_ps": 8.1, "percent_of_heat_capacity_that_carries_half_the_heat": 0.31}, "frequency_below_which_heat_is_carried_cm-1": {"50%": 100, "90%": 304}, "percent_of_heat_by_frequency_cm-1": {"0 to 50": 20, "50 to 100": 30, "100 to 150": 16, "150 to 200": 8, "200 to 250": 9, "250 to 300": 6, "300 to 350": 5, "350 to 400": 2, "over 400": 4}, "percent_of_heat_by_branch": {"1": 29, "2": 21, "3": 20, "4": 5, "5": 5, "6": 5, "7 to 18": 14}, "modes_that_carry_the_most_heat": [{"branch": 2, "at": "q = (1/15, 0, 0)", "equivalent_wavevectors": 4, "frequency_cm-1": 24, "speed_km_per_s": 4.0, "lifetime_ps": 120, "percent_of_heat": 4.0}, {"branch": 1, "at": "q = (1/15, 0, 0)", "equivalent_wavevectors": 4, "frequency_cm-1": 22, "speed_km_per_s": 4.0, "lifetime_ps": 120, "percent_of_heat": 3.9}, {"branch": 3, "at": "q = (1/15, 0, 1/5)", "equivalent_wavevectors": 8, "frequency_cm-1": 74, "speed_km_per_s": 8.3, "lifetime_ps": 12, "percent_of_heat": 3.1}, {"branch": 1, "at": "q = (1/15, 0, 1/5)", "equivalent_wavevectors": 8, "frequency_cm-1": 32, "speed_km_per_s": 3.7, "lifetime_ps": 52, "percent_of_heat": 2.8}, {"branch": 3, "at": "q = (0, 0, 1/5)", "equivalent_wavevectors": 2, "frequency_cm-1": 51, "speed_km_per_s": 7.4, "lifetime_ps": 41, "percent_of_heat": 2.8}, {"branch": 1, "at": "q = (1/15, 1/15, 0)", "equivalent_wavevectors": 4, "frequency_cm-1": 32, "speed_km_per_s": 4.0, "lifetime_ps": 70, "percent_of_heat": 2.0}, {"branch": 3, "at": "q = (1/15, 1/15, 1/5)", "equivalent_wavevectors": 8, "frequency_cm-1": 91, "speed_km_per_s": 8.3, "lifetime_ps": 8.1, "percent_of_heat": 1.9}, {"branch": 3, "at": "q = (1/15, 1/15, 0)", "equivalent_wavevectors": 4, "frequency_cm-1": 78, "speed_km_per_s": 9.1, "lifetime_ps": 11, "percent_of_heat": 1.6}], "heat_capacity_weighted_anharmonic_linewidth_percent_of_frequency": 3.9, "cubic_forces_at_classical_thermal_displacements_percent_of_harmonic": 13, "four_phonon_percent_of_heat_carrying_phonons_scattering": 12, "tunnelling_percent_of_conductivity": 6}, "measured": ["Measured on TiO2 (anatase, I41/amd): thermal conductivity 5.7 W/(m K) (300 nm polycrystalline sputtered film, through-thickness, electrical conductivity below 3 S/m, pulsed light heating thermoreflectance).", "Measured on TiO2 (I41/amd): thermal conductivity 13.9 W/(m K) (film, 345 nm, in the basal plane, 295 K, beam-offset time-domain thermoreflectance).", "Measured on TiO2 (I41/amd): thermal conductivity 4.3 W/(m K) (film, 345 nm, along c, 295 K, time-domain thermoreflectance)."], "ground_state": {"method": "r²SCAN", "program": "dft", "energy_above_hull_meV_per_atom": 0, "magnetic_order": "none"}, "notes_on_the_results": {"notes": ["The conductivity would be 14% higher without four-phonon scattering, and 2% lower in the relaxation-time approximation.", "Our own correction for the longest sound waves, which phono3py's mesh samples poorly, gives 10% of the conductivity.", "A separate calculation of its harmonic spectrum, by frozen waves, found no imaginary mode at its own wavevectors."]}, "run_times": {"this_property": ["Drawing of randomly displaced supercells: 1 s on 4 vCPUs (AMD EPYC).", "r²SCAN single point, 112 runs: from 5 s (18 atoms, 18 k-points) to 31 s (30 atoms, 12 k-points) on 4 vCPUs, summing to 21 min.", "r²SCAN DFPT permittivity and Born charges with their ground state (6 atoms, 200 k-points, 480-point k-mesh for the field's response in a reduced basis): 2.1 min on 4 vCPUs (AMD EPYC).", "phono3py and FourPhonon, phonon Boltzmann transport with three-phonon scattering and randomly sampled four-phonon processes, after a fit of force constants to given forces (6 atoms, 2,250 three-phonon q-points): 3.6 min on 16 vCPUs (AMD EPYC).", "Together these used 2.5 vCPU-hours."]}}